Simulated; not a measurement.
{"film": "amorphous HfAl₂O₅", "guest": "Hf", "charge": "+4", "method": "Plane-wave PAW DFT in our DFT code, at Γ, in fixed periodic cells with one added atom of the guest. Many starts were proposed by a learned potential, and r²SCAN found every structure here, with a cutoff of 330 eV, coarse grids and a held total spin. Energies are single points at those structures, with a free spin and the program's search for lower electronic states, in r²SCAN, r²SCAN+rVV10 and PBEsol at 570 eV, and in HSE06 and DD-PBE0 at 510 eV. (The cutoffs are smooth, and the program's warnings quote their upper ends, 10% higher.) Another method may prefer another site, spin or path than r²SCAN's. DD-PBE0 is PBE0 with 1/ε∞ of exact exchange, here 0.3. A full shell with a wide gap was tested for a magnetic state only in r²SCAN. There is no spin–orbit coupling, and no thermal or zero-point term. A cell's highest filled and lowest empty Kohn–Sham levels are given where they lie at the guest, shifted for its images, which can put them outside the gap.", "cells": "The film is modelled by 6 periodic cells, with no surface, which were chosen from 8 for a low energy and a wide gap. First the learned potential PET-MAD-S 1.6 quenched them from the melt at a median rate of about 70 K/ps, with springs to keep hot anions from pairing. r²SCAN, in an earlier build of our DFT code, then aged each by keeping whichever of over 100 local disturbances lowered it, and r²SCAN+rVV10 relaxed it to zero stress. This record uses 2 of them.", "check_against_measurements": "This film and charge haven't been checked. In the method's main check, which it missed, singly charged ions' barriers in SiO₂ and As₂Se₃ were about a quarter too low. Six looser comparisons were from 56% too low to 31% too high, and four disputed or doubtful measurements were missed by factors of 2 to 9.", "known_errors": "Cells' barriers scatter by a median 21% of their mean. A missed chain leaves a barrier too high, and a missed site too low. Searched twice as hard from another seed, 11 barriers under 2.8 eV moved by a mean of 7% (37% at worst). Higher ones are usually too high: 11 moved by a mean of 12% (39% at worst), mostly downwards. The RPA, at r²SCAN's structures, differed from 113 full shells' barriers by a mean of 4%, and VASP's r²SCAN from 14 barriers by 1%. In cells four times as large, 9 barriers at charge +1 moved by a mean of 1.4%, and 3 other saddles weren't found again. Real films have rarer and deeper traps, and other defects, than a few small cells do.", "film_alone": {"atoms_in_a_cell": {"Al": 28, "Hf": 14, "O": 70}, "density_g_per_cm3": 5.83, "r²SCAN_permittivity_at_Γ_as_a_median_of_three_cells": {"static": 13.56, "optical": 3.38}, "gap_at_Γ_eV": {"r²SCAN": 4.77, "r²SCAN+rVV10": 4.72, "PBEsol": 4.12, "HSE06": 5.89, "DD-PBE0": 7.15}}, "definitions": "A cell's barrier is the highest top on the lowest chain of hops found that takes the guest from its lowest site to a site at least 10 Å away, and counts from the lowest site. The search, in r²SCAN, pulled the guest from the low sites in many directions, ran elastic bands between some of them, converged the saddles that mattered, and relaxed to both sides of each. The other methods were run only at the first site and r²SCAN's one or two highest tops, so they can miss their own highest. It's that atom's own barrier, with no field and no other defect. The charge is the whole cell's, and the barrier has no correction for its images. The film's strain energy is that of its atoms as they stand, with the guest taken away, over the untouched film. Its lasting change compares the last site with the first, each emptied and relaxed. Two of the film's atoms count as bonded up to 0.33 Å over their covalent radii's sum, unless both are Si, Ge, B or P and they share two or more N, O or C neighbours. A bond is listed as broken or made only if their distance also changes by over 0.5 Å, and a metal's contacts with metals, Si or Ge aren't listed.", "this_charge's_mean_energy_over_the_stablest_at_mid-gap_eV": {"r²SCAN": 0.0, "HSE06": 0.0}, "methods_spread_percent_of_r²SCAN's": 11, "methods_agree_on_the_cells'_order": true, "by_cell": {"cell 1": {"search": "8 paths that a learned potential proposed, 315 pulls and 13 bands met 221 sites and 52 converged saddles, in 17,851 force calls, of which the last 2,564 gained little or nothing.", "r²SCAN": {"lowest_site": {"film's_bonds_changed": {"broken": {"Al–O": 13, "Hf–O": 3}, "made": {"Al–O": 7, "Hf–O": 5}}, "neighbours_Å": "O 1.94, O 2.04, O 2.08, O 2.10, O 2.29, O 2.55", "guest's_Bader_charge_e": 2.73, "cell's_moment_μB": 0, "lowest_empty_level": {"over_the_film's_valence_edge_eV": 3.53, "share_on_the_guest": 0.49}, "film's_strain_energy_eV": 7.51, "atoms_within_3.6_Å_of_the_guest_xyz": "O 0.93 1.71 -0.01; O -1.74 0.44 -0.98; O 1.94 -0.74 -0.01; O -1.13 0.94 1.50; O -1.45 -1.68 0.58; O 0.50 -1.23 -2.18; Al 2.67 1.24 0.12; Al -2.49 1.66 0.35; Al -2.85 -1.06 -0.46; Al -2.13 -0.59 2.15; Al 2.16 -1.64 -1.52; O -0.04 1.72 -2.71; O -0.55 -0.90 3.03; Al -1.77 1.27 -2.58; Al 1.18 2.75 -1.78; O -3.40 0.08 0.86; Al -0.47 0.94 3.36; O 2.67 1.69 -1.65"}, "highest_top": {"distance_from_the_lowest_site_Å": 2.4, "film's_bonds_changed_since_then": {"broken": {"Al–O": 7, "Hf–O": 2}, "made": {"Al–O": 10, "Hf–O": 1}}, "neighbours_Å": "O 1.96, O 2.03, O 2.05, O 2.18, O 2.19, O 2.28", "guest's_Bader_charge_e": 2.64, "cell's_moment_μB": 0, "lowest_empty_level": {"over_the_film's_valence_edge_eV": 3.03, "share_on_the_guest": 0.49}, "film's_strain_energy_eV": 9.28}, "hops": [{"top_eV": 2.63, "neighbours_at_the_top_Å": "O 1.89, O 2.05, O 2.12, O 2.16, O 2.56, O 2.64, O 2.65", "next_site_eV": 0.64, "neighbours_there_Å": "O 1.93, O 1.99, O 2.04, O 2.06, O 2.28, O 2.30, O 2.90", "guest_moves_Å": 3.0, "film's_largest_move_Å": 1.4, "lesser_sites_passed": 6}, {"neighbours_at_the_top_Å": "O 1.96, O 2.03, O 2.05, O 2.18, O 2.19, O 2.28", "next_site_eV": 1.04, "guest_moves_Å": 4.0, "film's_largest_move_Å": 1.3, "lesser_sites_passed": 2}, {"top_eV": 1.98, "neighbours_at_the_top_Å": "O 1.99, O 2.01, O 2.02, O 2.03, O 2.35", "next_site_eV": 1.12, "neighbours_there_Å": "O 2.05, O 2.06, O 2.12, O 2.15, O 2.16, O 2.33, O 2.55, O 2.90", "guest_moves_Å": 2.5, "film's_largest_move_Å": 0.7, "lesser_sites_passed": 1}, {"top_eV": 3.64, "neighbours_at_the_top_Å": "O 1.93, O 1.97, O 1.99, O 2.01, O 2.78, O 2.96", "next_site_eV": 2.12, "neighbours_there_Å": "O 1.95, O 2.04, O 2.05, O 2.19, O 2.23, O 2.29, O 2.88", "guest_moves_Å": 3.0, "film's_largest_move_Å": 1.5, "lesser_sites_passed": 5}, {"top_eV": 3.43, "neighbours_at_the_top_Å": "O 1.97, O 2.02, O 2.10, O 2.16, O 2.23, O 2.56, O 2.72", "next_site_eV": 1.89, "neighbours_there_Å": "O 1.96, O 1.97, O 1.99, O 2.06, O 2.27, O 2.42", "guest_moves_Å": 2.0, "film's_largest_move_Å": 1.5, "lesser_sites_passed": 1}, {"top_eV": 2.91, "top_is": "the highest point of a pull or a band, as no saddle converged", "neighbours_at_the_top_Å": "O 1.94, O 1.99, O 2.01, O 2.09, O 2.34, O 2.40, O 2.95", "next_site_eV": 2.19, "neighbours_there_Å": "O 1.98, O 1.99, O 2.04, O 2.22, O 2.26, O 2.29, O 2.96", "guest_moves_Å": 2.2, "film's_largest_move_Å": 1.1, "lesser_sites_passed": 1}], "film's_bonds_changed_at_the_end": {"broken": {"Al–O": 9, "Hf–O": 3}, "made": {"Al–O": 13, "Hf–O": 3}}, "lasting_change_in_the_film_eV": 1.09}}}, "doubts": ["Some of these results are doubtful; see the notes after them."], "notes_on_the_results": {"doubts": ["In cell 1 the guest leaves the film damaged, so a lower way probably exists, which may be a collective one.", "In cell 2 the guest leaves the film damaged, so a lower way probably exists, which may be a collective one."]}, "run_times": ["further relaxations at one charge, in r²SCAN at the searches' cutoff, in our DFT code, 2 runs (113 atoms): 72 to 93 s each on one H100.", "a stretch of the search for hops, in r²SCAN at the searches' cutoff, in our DFT code, 6 runs (113 atoms): 302 to 1,345 s each on one H100.", "searches for saddles and their ends with a learned potential, and not DFT, 6 runs (113 atoms): 628 to 890 s each on one shared H100.", "saddles from proposed paths, in r²SCAN at the searches' cutoff, in our DFT code, 3 runs (113 atoms): 67 to 238 s each on one H100.", "single points in r²SCAN, with the search for lower states, in our DFT code, 9 runs (112 to 113 atoms): 194 to 674 s each on 8 vCPUs (AMD EPYC 9755).", "single points in r²SCAN, then r²SCAN+rVV10, then PBEsol, with the search for lower states, in our DFT code, 6 runs (113 atoms): 114 to 264 s each on 8 vCPUs (AMD EPYC 9755, AMD EPYC 9845).", "single points in HSE06, then DD-PBE0, with the search for lower states, in our DFT code, 6 runs (113 atoms): 16 to 27 s each on one H100.", "relaxations of the film with the guest taken out, in r²SCAN at the searches' cutoff, in our DFT code, 3 runs (112 atoms): 348 to 791 s each on 4 vCPUs (AMD EPYC, AMD EPYC 9755).", "bands that could complete a lower chain, in r²SCAN at the searches' cutoff, in our DFT code (113 atoms): 32 s on one H100."]}